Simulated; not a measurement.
{"material": "amorphous SiO₂/largely crystalline HfO₂ with an oxide layer of 75% Ho and 25% Ge", "family": "dipole layers between amorphous silica and largely crystalline hafnia", "design": {"dopant": "Ho", "codopant": "Ge", "share": 25}, "added_cations_1e14_per_cm2": {"Ge": 1.81, "Ho": 5.44}, "method": "Learned potentials made this structure. NEP89 quenched the two films, and PET-MAD relaxed them, and then, with every mass set to 25 u, melted the middle of the stack at 5000 K, held it at 3200 K for 4.5 ps, cooled it to 1400 K in 9 ps and then to 100 K, and relaxed it. r²SCAN in our DFT code at 500 eV (PAW, Γ point, dipole correction) then relaxed it for up to 12 steps, towards 0.12 eV/Å. Atoms tagged 0 stayed where the potentials put them, and those tagged 2 moved as one body. The undoped stacks' and crystalline oxides' values were calculated beforehand in our DFT code, with the same PAW files. A threshold shift is the vacuum step of a blank, which is the same stack with a layer of HfO₂, less this stack's. The learned potential is poor for open 4f shells, so it melted Y in place of Ho, and only the DFT relaxation tells the two apart. There Ho is trivalent, with its 4f electrons held in the core, so their levels are left out of the gap.", "check_against_measurements": "This method missed its check: for six elements, differences between mean shifts were 0.32 V off, where 0.25 was allowed and predicting no change gives 0.44. That supports a large change's direction, and not its size. The other quantities are unchecked. No measured shift was compared for Ge. No measured shift was compared for Ho.", "limits": "There is no silicon channel, gate metal or fixed charge, and the layer was put at the interface by hand. The potentials have no explicit long-range electrostatics. PET-MAD's energies favour large dipoles more than r²SCAN's do, so it probably exaggerates differences between layers. The slab's free faces can set its gap. The melt's height is fixed by an assumed volume for each oxide, which the added thickness mostly repeats.", "note": "This is one small glass. Its step scatters from glass to glass by 0.6 to 1.2 V, depending on the layer, so only the mean of many is a prediction. A state's shares are as our DFT code divides it among the atoms, and another division would give other shares.", "caution": "Some of these results are doubtful; see the notes after them.", "zero_of_the_shifts": "The blank only adds HfO₂ to HfO₂, which should shift nothing, yet its vacuum step lies 0.26 ± 0.05 V from that of the stack with no layer, for an unknown cause. So the zero of these shifts is unsure by about that much, and those from the blank were mostly more negative than the measured ones.", "threshold_shift_of_all_cells_V": {"mean": -0.332, "standard_error": 0.077, "cells": 127, "mean_from_the_stack_with_no_layer": -0.067}, "r2SCAN": {"vacuum_step_hafnia_less_silica_eV": -0.598, "slab_gap_eV": 3.706, "highest_filled_state_shares": {"Si": 0.0, "O": 0.96, "Hf": 0.04, "Ho": 0.01, "Ge": 0.0}, "lowest_empty_state_shares": {"Si": 0.13, "O": 0.56, "Hf": 0.14, "Ho": 0.15, "Ge": 0.02}, "threshold_shift_V": -1.424, "largest_force_left_eV_per_angstrom": 0.951, "dopants": {"Ge": {"effective_coordination_number": 3.96, "oxygen_bond_angstrom": 1.76, "share_of_its_oxygens_on_Si": 0.12, "share_of_its_oxygens_on_Hf": 0.75}, "Ho": {"effective_coordination_number": 5.19, "oxygen_bond_angstrom": 2.266, "share_of_its_oxygens_on_Si": 0.62, "share_of_its_oxygens_on_Hf": 0.5}}, "Si_O_Si_bridges": 40, "oxygens_on_one_Si": 17, "O_O_bonds": 0}, "structure_from_the_learned_potentials": {"cell_angstrom": [10.5, 10.5, 29.0], "elements": "Si O Si O Si O Si Si O O O Si O Si O O O Si O O O O Si O Si O O O O Si O O O O O O Si Si Si Si Si O O O O O Si O O O O O O O O O Si O O O Si Si O O O Si O Si O O Si Si O O Hf Hf O O Hf O Hf O O O O Hf Hf O Hf O Hf O O Hf O O O O O Hf O Hf O O O O Hf O O O O Hf O O Hf O O Hf Hf O O Hf O Hf Hf O Hf O O O Hf O O O Hf O O O O O O Hf Hf O Ho O O Ho O O Ho O O Ge O O O O Ho Ho Ho O O O Ge", "tags": "010100001111110111111101100110010010111010000111100000100001010011010010121221122121122112221112211121211111221211112211122212121221221222121222111111111111111111111", "positions_angstrom": [[3.743, 9.258, 7.197], [5.345, 3.852, 10.826], [0.996, 9.025, 6.355], [4.304, 1.351, 10.676], [5.669, 6.847, 7.363], [3.729, 0.395, 7.41], [1.188, 6.043, 6.036], [9.689, 3.949, 5.804], [6.463, 8.74, 11.878], [1.27, 8.949, 13.249], [6.648, 3.863, 15.742], [8.535, 0.213, 8.856], [1.026, 8.28, 10.502], [0.56, 5.175, 13.076], [6.398, 7.084, 8.788], [9.662, 8.249, 15.297], [5.054, 6.201, 12.214], [6.66, 5.161, 14.786], [0.447, 4.712, 9.805], [8.422, 0.031, 10.466], [6.583, 4.446, 13.282], [5.318, 6.136, 15.066], [3.985, 4.706, 6.157], [1.531, 4.355, 12.056], [1.952, 4.745, 10.501], [5.349, 4.508, 5.232], [6.988, 3.467, 7.065], [10.019, 4.068, 16.035], [2.531, 0.823, 12.49], [10.188, 5.199, 8.47], [9.614, 4.097, 7.432], [8.304, 7.934, 10.59], [8.946, 6.193, 8.755], [3.477, 3.138, 6.396], [0.239, 6.651, 12.484], [4.702, 2.614, 8.477], [5.243, 4.596, 12.305], [8.283, 7.585, 15.918], [4.306, 2.84, 10.029], [4.295, 1.884, 7.093], [9.942, 3.168, 14.724], [2.595, 9.152, 6.048], [4.532, 5.652, 7.408], [8.241, 4.316, 5.099], [0.747, 9.041, 7.966], [2.806, 3.45, 10.009], [0.457, 8.199, 12.04], [8.345, 9.09, 8.288], [9.568, 9.014, 12.288], [8.18, 1.117, 6.061], [0.695, 7.567, 5.689], [9.844, 1.242, 8.07], [0.072, 10.287, 5.867], [0.232, 5.026, 5.218], [2.061, 0.075, 9.895], [2.716, 5.594, 5.632], [6.854, 4.629, 5.914], [5.634, 1.477, 6.28], [7.288, 1.22, 8.472], [4.124, 3.684, 13.049], [9.772, 1.103, 6.419], [7.998, 9.341, 11.63], [5.046, 8.304, 6.86], [3.22, 8.6, 8.59], [9.77, 4.274, 13.463], [8.095, 7.597, 9.069], [6.85, 6.189, 6.424], [1.716, 9.117, 9.279], [0.929, 5.877, 7.647], [10.278, 2.436, 5.62], [3.176, 0.262, 11.114], [7.044, 1.832, 6.976], [3.52, 8.288, 14.461], [3.055, 3.016, 21.888], [5.759, 9.71, 17.2], [1.806, 6.508, 23.474], [5.909, 4.763, 23.898], [4.563, 8.28, 20.288], [3.237, 9.75, 19.746], [0.66, 4.759, 23.901], [1.807, 3.01, 23.474], [0.88, 2.439, 14.406], [8.304, 3.01, 21.889], [7.068, 8.749, 15.753], [2.705, 6.641, 16.74], [9.718, 8.258, 22.37], [7.056, 3.011, 23.475], [5.036, 5.168, 17.781], [3.671, 3.184, 19.76], [0.662, 8.259, 23.895], [4.469, 8.262, 22.37], [5.583, 10.012, 22.085], [7.1, 5.374, 19.499], [5.331, 3.023, 17.092], [1.587, 5.339, 14.356], [0.661, 1.261, 23.897], [8.303, 6.514, 21.888], [5.812, 2.93, 19.03], [7.17, 7.917, 19.683], [3.067, 10.239, 14.084], [3.102, 4.764, 23.847], [5.514, 6.701, 19.308], [0.332, 6.507, 22.085], [1.605, 10.041, 15.63], [4.481, 4.954, 20.319], [9.623, 8.251, 20.292], [8.147, 9.701, 19.778], [1.993, 4.4, 19.47], [0.334, 3.011, 22.084], [3.053, 10.01, 21.887], [9.482, 1.078, 20.217], [9.719, 4.759, 22.371], [0.566, 1.873, 17.539], [6.548, 10.348, 18.811], [2.672, 3.411, 14.337], [1.561, 0.167, 18.968], [8.353, 1.264, 23.846], [1.805, 10.009, 23.472], [8.766, 6.611, 19.396], [8.663, 3.004, 18.389], [5.265, 7.794, 17.65], [9.719, 1.261, 22.371], [5.911, 1.261, 23.9], [7.055, 6.512, 23.473], [7.637, 3.498, 19.858], [3.103, 8.261, 23.845], [1.526, 6.319, 20.06], [3.103, 1.263, 23.84], [4.004, 1.211, 20.303], [8.35, 4.762, 23.843], [4.469, 4.762, 22.371], [3.804, 10.157, 17.729], [8.354, 8.261, 23.847], [8.303, 10.012, 21.889], [2.356, 0.922, 17.003], [5.582, 3.011, 22.086], [3.054, 6.511, 21.888], [5.912, 8.264, 23.897], [5.091, 10.365, 14.115], [0.33, 10.01, 22.085], [9.279, 10.064, 18.12], [4.471, 1.261, 22.369], [7.057, 10.011, 23.476], [5.582, 6.513, 22.083], [6.714, 1.415, 14.254], [2.138, 8.054, 19.614], [3.753, 9.274, 11.413], [9.874, 10.245, 14.193], [3.762, 4.128, 15.857], [0.184, 6.261, 18.635], [4.535, 7.461, 10.563], [7.785, 6.352, 14.867], [3.449, 2.479, 17.855], [10.391, 0.738, 18.733], [7.886, 10.405, 13.109], [8.421, 6.993, 17.4], [3.219, 1.58, 15.232], [8.889, 1.895, 14.654], [5.652, 8.219, 13.847], [1.551, 7.588, 15.236], [0.04, 4.046, 18.069], [2.838, 6.073, 10.381], [9.477, 4.762, 20.268], [5.973, 1.23, 16.361], [4.16, 5.824, 16.424]]}, "structure_after_r2SCAN": {"cell_angstrom": [10.5, 10.5, 29.0], "elements": "Si O Si O Si O Si Si O O O Si O Si O O O Si O O O O Si O Si O O O O Si O O O O O O Si Si Si Si Si O O O O O Si O O O O O O O O O Si O O O Si Si O O O Si O Si O O Si Si O O Hf Hf O O Hf O Hf O O O O Hf Hf O Hf O Hf O O Hf O O O O O Hf O Hf O O O O Hf O O O O Hf O O Hf O O Hf Hf O O Hf O Hf Hf O Hf O O O Hf O O O Hf O O O O O O Hf Hf O Ho O O Ho O O Ho O O Ge O O O O Ho Ho Ho O O O Ge", "tags": "010100001111110111111101100110010010111010000111100000100001010011010010121221122121122112221112211121211111221211112211122212121221221222121222111111111111111111111", "positions_angstrom": [[3.743, 9.258, 7.197], [5.445, 3.93, 10.563], [0.996, 9.025, 6.355], [4.324, 1.394, 10.672], [5.669, 6.847, 7.363], [3.729, 0.395, 7.41], [1.188, 6.043, 6.036], [9.689, 3.949, 5.804], [6.373, 8.666, 11.706], [1.32, 8.588, 13.113], [6.675, 3.47, 15.297], [8.526, 0.2, 8.846], [1.067, 8.209, 10.409], [0.461, 5.124, 12.983], [6.398, 7.084, 8.788], [9.741, 7.937, 15.124], [5.176, 6.2, 12.052], [6.728, 4.873, 14.495], [0.479, 4.703, 9.785], [8.392, -0.017, 10.444], [6.701, 4.335, 12.935], [5.341, 5.78, 14.748], [3.985, 4.706, 6.157], [1.559, 4.258, 12.071], [1.962, 4.74, 10.529], [5.349, 4.508, 5.232], [6.988, 3.467, 7.065], [9.712, 3.882, 15.896], [2.502, 1.031, 12.458], [10.188, 5.199, 8.47], [9.614, 4.097, 7.432], [8.301, 7.874, 10.564], [8.946, 6.193, 8.755], [3.477, 3.138, 6.396], [0.02, 6.42, 12.072], [4.702, 2.614, 8.477], [5.328, 4.586, 12.07], [8.36, 7.274, 15.719], [4.32, 2.888, 9.996], [4.295, 1.884, 7.093], [9.919, 3.019, 14.584], [2.595, 9.152, 6.048], [4.532, 5.652, 7.408], [8.241, 4.316, 5.099], [0.747, 9.041, 7.966], [2.811, 3.456, 9.989], [0.425, 7.975, 11.903], [8.332, 9.075, 8.267], [9.634, 8.944, 12.148], [8.18, 1.117, 6.061], [0.695, 7.567, 5.689], [9.844, 1.242, 8.07], [0.072, 10.287, 5.867], [0.232, 5.026, 5.218], [2.059, 0.082, 9.882], [2.716, 5.594, 5.632], [6.854, 4.629, 5.914], [5.634, 1.477, 6.28], [7.288, 1.22, 8.472], [4.173, 3.656, 12.696], [9.772, 1.103, 6.419], [7.98, 9.242, 11.569], [5.046, 8.304, 6.86], [3.22, 8.6, 8.59], [9.759, 4.061, 13.29], [8.079, 7.58, 9.043], [6.85, 6.189, 6.424], [1.718, 9.114, 9.259], [0.929, 5.877, 7.647], [10.278, 2.436, 5.62], [3.127, 0.39, 11.096], [7.044, 1.832, 6.976], [3.624, 7.962, 14.371], [2.98, 2.595, 21.494], [5.725, 9.451, 16.786], [1.731, 6.087, 23.08], [5.834, 4.342, 23.504], [4.512, 7.86, 19.9], [3.223, 9.336, 19.319], [0.584, 4.338, 23.507], [1.731, 2.59, 23.08], [0.971, 2.48, 14.484], [8.229, 2.589, 21.494], [7.193, 8.457, 15.524], [2.753, 6.165, 16.627], [9.643, 7.837, 21.976], [6.981, 2.59, 23.081], [5.09, 4.796, 17.294], [3.587, 2.742, 19.373], [0.587, 7.838, 23.5], [4.393, 7.842, 21.976], [5.508, 9.591, 21.691], [7.019, 5.011, 19.119], [5.341, 2.726, 16.765], [1.301, 5.609, 14.251], [0.586, 0.84, 23.503], [8.228, 6.093, 21.494], [5.654, 2.624, 18.729], [7.131, 7.535, 19.337], [3.195, 9.812, 13.805], [3.027, 4.343, 23.452], [5.511, 6.382, 18.829], [0.257, 6.086, 21.691], [1.549, 9.826, 15.278], [4.16, 4.689, 19.854], [9.557, 7.908, 19.92], [8.092, 9.312, 19.388], [1.855, 3.721, 18.995], [0.259, 2.59, 21.69], [2.978, 9.589, 21.492], [9.468, 0.647, 19.836], [9.644, 4.338, 21.977], [0.479, 1.506, 17.209], [6.49, 9.988, 18.448], [2.79, 2.705, 13.767], [1.538, -0.228, 18.553], [8.278, 0.843, 23.452], [1.73, 9.588, 23.077], [8.774, 6.207, 19.153], [8.446, 2.524, 18.05], [5.313, 7.536, 17.252], [9.644, 0.84, 21.976], [5.836, 0.84, 23.506], [6.98, 6.091, 23.079], [7.509, 3.122, 19.525], [3.028, 7.84, 23.451], [1.922, 5.79, 19.542], [3.028, 0.842, 23.445], [3.942, 0.781, 19.9], [8.275, 4.341, 23.449], [4.393, 4.341, 21.977], [3.751, 9.824, 17.317], [8.279, 7.84, 23.452], [8.228, 9.591, 21.495], [2.309, 0.644, 16.668], [5.507, 2.59, 21.692], [2.978, 6.09, 21.494], [5.836, 7.843, 23.503], [5.217, 9.973, 14.119], [0.255, 9.589, 21.69], [9.239, 9.649, 17.706], [4.396, 0.84, 21.975], [6.982, 9.59, 23.081], [5.507, 6.092, 21.689], [6.857, 1.214, 14.128], [2.13, 7.656, 19.104], [3.643, 9.422, 11.626], [9.936, 9.908, 14.125], [3.747, 3.664, 15.355], [0.226, 5.77, 18.523], [4.498, 7.561, 10.613], [7.805, 6.101, 14.633], [3.461, 2.136, 17.429], [10.353, 0.298, 18.352], [7.877, 10.12, 13.058], [8.489, 6.631, 17.167], [3.353, 1.12, 14.885], [9.03, 1.628, 14.396], [5.808, 7.9, 13.752], [1.587, 7.406, 15.282], [-0.148, 3.602, 17.866], [2.871, 6.067, 10.442], [9.302, 4.256, 19.895], [6.113, 0.978, 16.117], [4.077, 5.324, 15.953]]}, "notes_on_the_results": {"known_limit": "Where our DFT code holds a lanthanide's 4f shell in the core, it uses pslibrary's PAW files with an added f projector. That projector was set by agreement with VASP, so a repeat in VASP isn't wholly independent. "}, "run_times": ["melt and quench of 2 cells with the learned potential PET-MAD, 64 runs (165 atoms): 2,125 to 6,753 s each on 4 vCPUs (AMD EPYC, Intel Xeon).", "r²SCAN relaxation in our DFT code, 128 runs (165 atoms): 125 to 867 s each on 16 vCPUs (AMD EPYC, Intel Xeon).", "HSE06 single point in our DFT code, 4 runs (165 atoms): 452 to 1,089 s each on 16 vCPUs (AMD EPYC, Intel Xeon)."]}